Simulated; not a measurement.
{"formula": "Sc12Co6Cu", "space_group": "Im-3", "property": "magnetic ground state among collinear orders", "method": {"name": "r²SCAN", "program": "dft", "known_error": "On metals of V to Ni other than oxides and halides in our tests, it told rightly whether a magnet has a net moment or is an antiferromagnet in 82 of 96, made strong magnets' net moments 14% too large on average, and gave moments to 13 of 22 that have no magnetic order. Its competing phases and elements may have used any of our builds. Put on one zero, their energies agreed within 0.13 meV per atom in nine of ten, but about one magnetic run in fifty ended in another state."}, "notes": ["The moments are spins alone, and a site's is that within a sphere whose radius is about 0.4 of its atom's shortest bond.", "The polarisation is averaged over about 0.1 eV.", "Moments that are too large can reverse the polarisation's sign, as they do in iron.", "r²SCAN puts the magnetic metals Cr, Fe and Co too low in energy beside many of their compounds, so one that has been made can seem unstable, most of all where that element is among its competing phases.", "In our tests r²SCAN made most magnetic metals' net moments too large, a few by over half. A weak moment can be several times too large, and even a large one may not be real."], "caution": "Some of these results are doubtful; see the notes after them.", "values": {"magnetic_order": "ferrimagnetic", "kind_of_order_is_decided_in_this_method": true, "net_moment_μB_per_formula_unit": 1.08, "magnetisation_T": 0.036, "site_moments_μB": {"Sc": 0.17, "Co": -0.74, "Cu": 0.15}, "spin_polarisation_at_fermi_level_percent": 28, "list_of_orders": [{"order": "parallel spins on Co", "energy_meV_per_magnetic_atom": 0}, {"order": "spins opposed in 1/3 of the Co–Co pairs at 3.55 Å", "energy_meV_per_magnetic_atom": 15.5}, {"order": "spins opposed in all of the Co–Co pairs at 3.55 Å (0.4 μB on Co)", "energy_meV_per_magnetic_atom": 19.0}, {"order": "no moments", "energy_meV_per_magnetic_atom": 27}]}, "structure": {"cell": {"a": 8.914}, "sites": [["Sc", "24g", 0, 0.195, 0.2939], ["Co", "12e", 0.12, 0, 0.5], ["Cu", "2a", 0, 0, 0]], "relaxed_in": "r²SCAN", "starting_structure": "a calculated one from the Alexandria database"}, "ground_state": {"method": "r²SCAN", "program": "dft", "energy_above_hull_meV_per_atom": 93}, "notes_on_the_results": {"notes": ["By their coarse meshes of k-points, the list's energies can be several meV off.", "The sites' moments are largely cancelled by an opposed spin that is spread over the other atoms and between them.", "This is the lowest state found from seven collinear starts. The list's distances and energies, per Co, are from rougher runs with fewer k-points, on the structure relaxed from parallel spins. With the two compared states relaxed and with the full k-points, the best other state whose large spins aren't parallel lies 15.3 meV per Co higher.", "It isn't a half-metal: the majority spin has a gap of 0.08 eV, but the Fermi level lies 0.22 eV below it."]}}